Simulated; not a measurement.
{"formula": "Ni2ZrSi", "space_group": "P6_3/mmc", "property": "magnetic ground state among collinear orders", "method": {"name": "r²SCAN", "program": "dft", "known_error": "On metals of V to Ni other than oxides and halides in our tests, it told rightly whether a magnet has a net moment or is an antiferromagnet in 82 of 96, made strong magnets' net moments 14% too large on average, and gave moments to 13 of 22 that have no magnetic order. Its competing phases and elements may have used any of our builds. Put on one zero, their energies agreed within 0.13 meV per atom in nine of ten, but about one magnetic run in fifty ended in another state."}, "notes": ["The moments are spins alone, and a site's is that within a sphere whose radius is about 0.4 of its atom's shortest bond.", "The polarisation is averaged over about 0.1 eV.", "Moments that are too large can reverse the polarisation's sign, as they do in iron.", "In our tests r²SCAN made most magnetic metals' net moments too large, a few by over half. A weak moment can be several times too large, and even a large one may not be real."], "caution": "Some of these results are doubtful; see the notes after them.", "structure": {"cell": {"a": 3.948, "c": 8.135}, "sites": [["Ni", "4f", "1/3", "2/3", 0.58], ["Zr", "2c", "1/3", "2/3", 0.25], ["Si", "2a", 0, 0, 0]], "relaxed_in": "r²SCAN", "starting_structure": "a calculated one from the Alexandria database"}, "values": {"magnetic_order": "ferromagnetic", "kind_of_order_is_decided_in_this_method": false, "net_moment_μB_per_formula_unit": 0.24, "magnetisation_T": 0.052, "site_moments_μB": {"Ni": 0.11}, "spin_polarisation_at_fermi_level_percent": 38, "list_of_orders": [{"order": "parallel spins", "energy_meV_per_magnetic_atom": 0}, {"order": "no moments", "energy_meV_per_magnetic_atom": 1.5}]}, "ground_state": {"method": "r²SCAN", "program": "dft", "energy_above_hull_meV_per_atom": 44}, "notes_on_the_results": {"notes": ["By their coarse meshes of k-points, the list's energies can be several meV off.", "The magnetic order is undecided, since the lowest states are too close to rank with confidence. The values are for one of them. DFT often gives a metal weak moments that the real one lacks, so this one's may not be real.", "No state is clearly lower than this one, of those found from seven collinear starts. The list's distances and energies, per Ni, are from rougher runs with fewer k-points, on the structure relaxed from parallel spins. With the full k-points, and relaxed only where that promised a gain, the best other state lies 1.4 meV per Ni higher. One rougher run, whose opposed spins are slight within the atomic spheres, ended 1.1 meV per Ni above parallel spins, and isn't counted among the other states."]}}